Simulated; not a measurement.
{"property": "migration barrier of a dopant or an impurity", "host": "Al2O3", "host_structure": "corundum", "guest": "Ni", "defect": "interstitial Ni", "charge": 0, "unpaired_electrons": 0, "choice_of_charge": "A rough first look in r²SCAN tried the charges +2, +1 and 0. This one was taken as the lowest of those over part of the gap. It needn't be the stable one at a given Fermi level.", "definition": "The highest point of the lowest path that was found on which the guest can travel without end in at least one direction, counted from the defect's lowest form (a form is a relaxed local minimum), at a fixed charge and spin. As for diffusion in equilibrium, the path needn't pass through that form, though a guest that starts there has to get out of it first. The guest may take a host atom's site while that atom stays beside it (within 3.3 Å for the lowest form, unless the path has a lower one, and about 4.7 Å on the way, or 0.3 Å more in the larger cell). It leaves out the energy to form the defect, and any trapping at others.", "method": "Plane-wave PAW DFT in our DFT code, on the host's r²SCAN lattice, with the supercell fixed and all atoms free. Forms were relaxed from many starts and joined by climbing-image elastic bands, in r²SCAN at 420 eV, in 80 sites with one mean-value k-point. The search then went on from its low forms and hops in 270 sites with the Γ point. In all it took 94 relaxations and 74 bands in r²SCAN. r²SCAN's barrier is from single points on the deciding structures, at 520 eV with one mean-value k-point. HSE06's adds to each of those the change from r²SCAN to HSE06 in the 80-site cell, where both relaxed the forms and the bands. HSE06 had no search of its own. The barrier has no spin polarisation. Single points at 420 eV, with the searches' k-points, then tested the lowest form and the highest saddle against r²SCAN's triplet and, if that lay under 2.5 eV above, against a start with opposite spins. Warnings about magnetism can come from those. There is no zero-point, thermal, spin–orbit or added dispersion term.", "known_errors": "Against measured barriers of interstitials, r²SCAN missed 13 in covalent semiconductors, mostly silicon, by 0.11 eV on average (at worst 0.75 too low); 5 of H, Li and He in TiO₂, SnO₂ and In₂O₃ by 0.42 eV on average (at worst 1.15 too low); and 10 loosely measured ones, most in nitrides, by 0.43 eV on average (at worst 1.15 too low). HSE06 did about as well. None was of a halogen or in HfO₂, ZrO₂ or Al₂O₃, and a measured barrier can include trapping or be along a harder direction. The search can miss a lower form or path. A second one, with other random starts and twice the effort, moved 3 of 97 barriers by over 0.1 eV. VASP, on the same structures, came within 0.02 eV of 18 r²SCAN barriers of closed-shell defects in hosts with a gap, on average, and 0.11 at worst.", "migration_barrier_eV": {"r2SCAN": 1.48, "HSE06": 1.5}, "r2SCAN_barrier_is_for_travel": "in all three dimensions", "directions": {"about": "These are r²SCAN's as relaxed, and those by extent count from form A. Directions and planes are in the conventional cell, and stand for their equivalents, which together may span more dimensions than one path does. All but the lowest had a lighter search, and so are upper bounds.", "r2SCAN_barriers_by_extent_of_travel_eV": {"in all three dimensions": 1.48}}, "path": {"about": "Structures and energies here are r²SCAN's as relaxed, before the final single points, and energies count from form A. A letter stands for all of a form's copies by symmetry, and a hop may be taken either way. Up to five of the lowest forms are listed, with those on the path. Other atoms than those named may lie well off their sites.", "forms": {"A": {"r2SCAN_energy_eV": 0.0, "is": "Ni between the sites. Nearest to the guest are 2 O at 1.82 to 1.83 Å, 2 Al at 2.14 to 2.23 Å and 2 O at 2.22 to 2.25 Å."}, "B": {"r2SCAN_energy_eV": 1.41, "is": "Ni between the sites. Nearest to the guest are 2 O at 1.77 Å, 2 Al at 2.07 Å and 1 O at 2.17 Å."}}, "hops": [{"hop": 1, "between": ["B", "A"], "largest_moves": "Ni by 1.5 Å", "r2SCAN_energies_along_it_eV": [1.41, 1.48, 0.99, 0.18, 0.0], "is_the_highest": true}, {"hop": 2, "between": ["A", "A"], "largest_moves": "Ni by 0.8 Å", "r2SCAN_energies_along_it_eV": [0.0, 0.04, 0.09, 0.03, 0.0]}], "a_sequence_of_hops_that_repeats": [1, 1, 2], "at_the_highest_saddle": "Nearest to the guest are 2 O at 1.81 to 1.85 Å, 4 Al at 2.05 to 2.20 Å and 2 O at 2.06 to 2.10 Å."}, "r2SCAN_as_relaxed_by_sites_in_the_supercell_eV": {"80": 1.55, "270": 1.48, "80, for the larger cell's form and saddle": 1.55}, "structures": {"about": "The cells are the host's r²SCAN ones. The atoms are those within 4.5 Å of the guest, in Å from it, as r²SCAN relaxed them. The saddle needn't lie beside the lowest form.", "space_group": "R-3c (167)", "conventional_cell_ang": [[4.759, 0.0, 0.0], [-2.379, 4.121, 0.0], [0.0, 0.0, 12.995]], "supercell_ang": [[-7.138, -12.364, 0.0], [-7.138, 12.364, 0.0], [0.0, -8.242, -12.995]], "lowest_form": ["Ni 0.00 0.00 0.00", "O 0.08 1.18 -1.38", "O 1.04 -0.58 1.39", "Al 1.83 1.03 -0.42", "O -1.68 1.00 1.06", "Al -0.74 -0.48 2.05", "O 0.23 -1.88 -1.22", "Al -0.72 -0.44 -2.13", "Al -0.67 2.36 0.19", "Al 1.72 -1.82 0.20", "O -1.45 -1.93 1.06", "O 0.99 2.25 1.02", "O -2.36 -0.53 -1.17", "O 2.47 -0.55 -1.17", "Al 1.68 0.93 2.34", "Al -3.07 0.97 -0.30", "Al -0.69 -3.19 -0.30", "O 0.02 0.83 3.22", "O -2.14 2.34 -1.15", "O 3.15 0.95 0.99", "O 0.76 -3.20 1.01", "O 0.77 -0.44 -3.36", "Al 1.70 -1.80 -2.48", "Al -0.71 2.36 -2.53", "Al -3.07 -1.79 0.18", "O -0.03 -1.74 3.30", "O -1.43 0.84 -3.37", "O 2.66 2.39 -1.19", "O 0.04 3.63 -1.16", "O -2.18 -0.41 3.23", "O -3.81 -0.31 1.02", "Al -3.10 0.97 2.35", "O 3.37 -1.92 1.02", "O -2.34 -3.05 -1.15", "O -1.44 -1.69 -3.35", "Al -0.70 -3.20 2.36", "O 2.44 -3.06 -1.15", "O 2.65 -0.41 3.23", "O -1.42 3.82 1.02", "O 0.96 2.47 -3.36", "Al -3.09 -1.80 -2.48", "Al 1.70 3.71 1.87", "Al 4.07 -0.42 1.86"], "highest_saddle": ["Ni 0.00 0.00 0.00", "O -0.64 1.58 -0.62", "O -0.50 -1.77 -0.17", "Al -1.58 -0.17 1.30", "O 2.02 -0.22 -0.32", "O 0.23 -0.30 2.06", "Al -1.38 -0.08 -1.70", "Al 1.08 1.39 -1.31", "Al 1.14 -1.78 0.61", "O 0.30 0.01 -2.59", "O -2.84 -0.16 -0.26", "Al -1.36 2.69 0.53", "Al 1.01 1.22 2.73", "O -2.14 1.38 1.91", "O 0.09 2.60 1.86", "O 1.79 2.76 -0.34", "O -2.33 -1.62 1.93", "Al -1.34 -2.96 -1.14", "O 2.49 -1.55 1.88", "O 2.66 1.32 1.86", "O 0.36 -2.89 1.95", "Al 3.40 -0.16 1.01", "O -2.06 -1.63 -2.44", "O -2.31 1.24 -2.51", "O 1.83 -3.13 -0.30", "O 0.38 2.58 -2.61", "Al 1.02 -1.54 3.25", "O 2.51 1.22 -2.50", "Al 3.41 -0.17 -1.63", "Al 1.03 -1.53 -3.32", "O 0.13 -2.93 -2.49", "O 2.68 -1.66 -2.48", "O -3.03 2.72 -0.28", "O -0.41 4.07 -0.29", "Al -3.75 1.22 -1.12", "Al -3.77 -1.57 0.53", "Al 1.03 1.22 -3.88", "Al 1.03 3.97 1.01", "Al -1.33 -2.96 2.74", "O -0.45 1.23 4.07", "O -3.01 -3.04 -0.30", "O 4.14 1.10 -0.30", "Al 3.41 2.59 0.54", "Al -1.37 2.60 3.21", "O -0.41 -4.36 -0.31", "O 4.16 -1.44 -0.31", "Al -1.34 2.61 -3.33", "O 1.76 -0.05 4.07", "O -0.64 -1.68 4.07", "Al 1.04 4.04 -1.64"]}, "warnings_in_any_run_including_those_set_aside": {"cutoff_below_recommended": "The cutoff of 420 eV is below the recommended 500 eV.", "changed_orbitals": "An atom's p, d or f electrons moved to other orbitals or atoms between two SCF runs.", "neb_electronic_states": "The barrier may be based on energies from two different electronic states.", "neb_end_point": "The last end point is at least 0.970 eV higher than another geometry on the same side of the energy maximum, so the barrier from this end point is underestimated."}, "run_times": ["a first look at one charge, with several r²SCAN relaxations side by side, in our DFT code (81 atoms): 158 s on 16 vCPUs (AMD EPYC).", "a stretch of the search, which is many r²SCAN relaxations and elastic bands, in our DFT code, 3 runs (81 to 271 atoms): 1,062 to 2,644 s each on 16 vCPUs (AMD EPYC).", "r²SCAN single point, in our DFT code, 2 runs (81 atoms): 9 to 16 s each on 16 vCPUs (AMD EPYC).", "r²SCAN single point, at the higher cutoff and on the finer mesh, in our DFT code, 3 runs (271 atoms): 36 to 44 s each on 16 vCPUs (AMD EPYC).", "relaxations in r²SCAN and then in HSE06, in our DFT code (81 atoms): 46 s on 16 vCPUs (AMD EPYC).", "elastic bands in r²SCAN and then in HSE06, with their ends' relaxations, in our DFT code, 2 runs (81 atoms): 184 to 296 s each on 16 vCPUs (AMD EPYC).", "HSE06 single point, in our DFT code (81 atoms): 34 s on 16 vCPUs (AMD EPYC).", "r²SCAN single points that test a closed shell against spin-polarised states, in our DFT code, 3 runs (81 to 271 atoms): 36 to 114 s each on 16 vCPUs (AMD EPYC)."]}